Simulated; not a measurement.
{"formula": "TiHg2Cd", "space_group": "P4/mmm", "property": "orbital make-up of the electronic states", "method": {"name": "r²SCAN, with Löwdin's projections of the states", "program": "our DFT code", "known_error": "In our tests on 61 crystals, our DFT code and VASP agreed within 0.05 eV on a centre and 1 point on a share nine times in ten, but another choice of orbitals often changes a share by 10 to 60% of itself, and typically moves a centre by 0.1 eV, or by 0.3 for an early metal's d and 0.7 for a metal's p."}, "notes": ["Our DFT code projects the states on free atoms' orbitals, made orthogonal by Löwdin's method, and our own script averages over energy, so counts and shares are approximate.", "A shell's centre is the mean energy of the middle 80% of its filled states, over all its element's atoms, and its marks are the means around their 10% and 90% points. Its count includes its share of the bonds, so a formally empty shell has one too.", "In our tests against measurement (in arXiv:1505.05245 and arXiv:2007.11150), r²SCAN put the d states of Zn and Cd 1.6 to 3.2 eV too high.", "Energies are from the Fermi level, and states are counted down to −17 eV. A shell may have gaps between its marks, so its centre is a mean and needn't be a level. Weight in a distant band can pull a mark far out, and the centre too.", "Densities of states are of both spins, and are converged to about 5%, except beside narrow peaks and in dips. Those at the Fermi level are averaged over about 0.1 eV, so beside a steep edge they take in its tail.", "The rest of the states lies in shells that aren't named, such as most elements' outer s, or in no orbital, as between the atoms. Most metals' empty p shells aren't projected on, so their neighbours' counts and shares take in part of that weight.", "These states are calculated without spin–orbit coupling, which would split Hg 5d.", "The remaining notes are on the crystal's structure and ground state.", "r²SCAN can give a metal moments that are too large, or that the real one lacks, and can choose the wrong order."], "values": {"filled_shells": {"Ti 3d": {"electrons_per_atom": 3.2, "centre_eV": -1.08, "lower_mark_eV": -4.7, "upper_mark_eV": -0.2}, "Hg 5d": {"electrons_per_atom": 9.9, "centre_eV": -7.71, "lower_mark_eV": -8.6, "upper_mark_eV": -7.0}, "Cd 4d": {"electrons_per_atom": 10.0, "centre_eV": -9.38, "lower_mark_eV": -9.6, "upper_mark_eV": -8.3}}, "states_at_the_fermi_level_per_eV_per_atom": 0.53, "mean_states_per_eV_per_atom_in_ranges_from_the_fermi_level": {"−1.5 to 0 eV": 0.64, "−0.3 to 0 eV": 0.64, "0 to 0.3 eV": 0.49, "0 to 1.5 eV": 0.67}, "shares_at_the_fermi_level_percent": {"Ti 3d": 69, "Hg 5d": 2, "the rest": 29}, "states_at_the_fermi_level_per_eV_per_atom_of_its_element": {"Ti 3d": 1.48, "Hg 5d": 0.02, "Cd 4d": 0.01}}, "structure": {"cell": {"a": 4.413, "c": 4.13}, "sites": [["Ti", "1a", 0, 0, 0], ["Hg", "2e", 0, 0.5, 0.5], ["Cd", "1c", 0.5, 0.5, 0]], "relaxed_in": "r²SCAN", "starting_structure": "a calculated one from the Materials Project"}, "ground_state": {"method": "r²SCAN", "program": "our DFT code", "energy_above_hull_meV_per_atom": 60, "magnetic_order": "ferromagnetic"}, "notes_on_the_results": {"notes": ["Within 1.5 eV of the Fermi level the density of states, per eV and atom and averaged over about 0.1 eV, is highest (1.01) at +0.95 eV. Within 1.5 eV of the Fermi level it is lowest (0.40) at the lower end of that range."]}, "run_times": {"this_property": ["Our DFT code, r²SCAN single point with density of states (4 atoms, 576 k-points, 3,600-point k-mesh for the density of states, spin-polarised): 57 s on 4 vCPUs (AMD EPYC)."]}}